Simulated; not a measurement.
{"formula": "BaSc2(SeO3)4", "space_group": "P-1", "property": "Bader charges", "method": {"name": "r²SCAN, with Bader's analysis of the density", "program": "our DFT code", "known_error": "In our tests on over 100 crystals, our DFT code's and VASP's mean charges of an element differed by 0.01 e in the median, and by about 0.3 e at most, in perchlorates, where our DFT code's match a calculation with all the electrons."}, "notes": ["A Bader charge is not an oxidation state: in a salt it's usually smaller, and in an alloy it also counts how the atoms share the space.", "Our own script averages the atoms' charges, and gives any maximum of the density on a bond between two like atoms of a non-metal or metalloid to those atoms.", "The remaining notes are on the crystal's structure and ground state.", "The gap in r²SCAN is typically 20 to 30% too narrow, by our tests."], "values": {"mean_charges_e": {"Ba": 1.72, "Sc": 2.17, "Se": 2.09, "O": -1.2}, "mean_basin_volumes_Å3": {"Ba": 25.8, "Sc": 8.4, "Se": 16.2, "O": 16.1}}, "structure": {"cell": {"a": 5.376, "b": 7.077, "c": 7.972, "alpha": 85.61, "beta": 89.51, "gamma": 85.04}, "sites": [["Ba", "1a", 0, 0, 0], ["Sc", "1b", 0, 0, 0.5], ["Sc", "1e", 0.5, 0.5, 0], ["Se", "2i", 0.0061, 0.548, 0.7353], ["Se", "2i", 0.4771, 0.1991, 0.6866], ["O", "2i", 0.0241, 0.7116, 0.5719], ["O", "2i", 0.1602, 0.6424, 0.8937], ["O", "2i", 0.2459, 0.9364, 0.2999], ["O", "2i", 0.2745, 0.0301, 0.6781], ["O", "2i", 0.2974, 0.4142, 0.2093], ["O", "2i", 0.4374, 0.2412, 0.8946]], "relaxed_in": "r²SCAN", "starting_structure": "a calculated one from the Open Quantum Materials Database"}, "ground_state": {"method": "r²SCAN", "program": "our DFT code", "energy_above_hull_meV_per_atom": 0, "magnetic_order": "none"}, "run_times": {"this_property": ["Our DFT code, r²SCAN single point with Bader charges (19 atoms, 144 k-points): 19 s on 16 vCPUs (Intel Xeon)."]}}